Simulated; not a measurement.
{"formula": "Zn3TeSe2", "space_group": "Cc", "property": "point defect", "of": {"defect": "interstitial Se"}, "method": {"name": "r²SCAN+rVV10 supercell at one k-point, searched from several starting structures in PBEsol, corrected for its size, and set against HSE06's band edges", "program": "VASP 6.6.1, with our DFT code for the band edges and the permittivity, and pydefect 0.10.1 for the correction", "known_error": "This sort of defect wasn't checked systematically, but donors' levels deeper than 0.1 eV were 0.4 eV from measured ones on average, and anion vacancies' 0.6 eV; formation energies were 0.5 eV off for Schottky and Frenkel pairs, nearly all in halides, and a like calculation of neutral oxygen vacancies was 0.8 eV off."}, "notes": ["Charges from +2 to −2 were calculated, in a supercell of 48 atoms whose images lie 10.8 Å apart. There, at one mean-value k-point, away from Γ, VASP relaxed 16 defect structures with PBEsol, and then, with r²SCAN+rVV10, the best at each charge that the defect held. A relaxation stops, often at its first step in the second functional, once it is predicted to gain under 4 meV more in the first or 8 meV in the second, and that gain is counted. One that runs out of steps may have up to 50 meV left. The size correction (after Kumagai and Oba) uses a static permittivity of 9.8.", "The remaining notes are on the crystal's structure and ground state.", "The gap in r²SCAN+rVV10 is typically 20 to 30% too narrow, by our tests.", "With spin–orbit coupling a gap in r²SCAN+rVV10 is usually too narrow, so it needn't be nearer the real one than the gap without."], "caution": "Some of these results are doubtful; see the notes after them.", "values": {"host_band_gap_eV": 2.27, "stable_charges": [2, 1, 0, -2], "transition_levels": [{"charges": "+2/+1", "above_valence_band_eV": 0.16, "below_conduction_band_eV": 2.11}, {"charges": "+1/0", "above_valence_band_eV": 0.3, "below_conduction_band_eV": 1.97}, {"charges": "0/-2", "above_valence_band_eV": 2.24, "below_conduction_band_eV": 0.03}], "formation_energy_with_fermi_level_at_valence_band_top_eV": {"+2": 2.4, "+1": 2.56, "0": 2.86, "-1": 5.32, "-2": 7.35}, "formation_energy_with_fermi_level_in_mid_gap_eV": 2.86, "growth_for_these_energies": {"favours_the_defect": "most", "chemical_potentials_from_elements_at_0_K_eV": {"Se": -0.59}, "in_equilibrium_with": ["the phases into which the crystal would decompose, in its place", "elemental Te", "solid ZnSe from the Materials Project", "solid ZnTe from the Materials Project"]}, "opposite_growth": {"chemical_potentials_from_elements_at_0_K_eV": {"Se": -1.66}, "in_equilibrium_with": ["the phases into which the crystal would decompose, in its place", "elemental Zn", "solid ZnSe from the Materials Project"], "adds_to_formation_energy_eV": 1.07}, "unpaired_electrons": {"+2": 0, "+1": 1, "0": 0, "-2": 0}, "capture_of_a_carrier": {"charge_before": 1, "captures": "electron", "zero_phonon_line_eV": 1.97, "relaxation_energy_eV": 0.21, "mean_phonon_energy_meV": 21, "huang_rhys_factor": 10.1, "classical_barrier_to_nonradiative_capture_eV": 3.68, "emission_peak_if_radiative_eV": 1.76, "emission_width_at_300_K_eV": 0.25}}, "structure": {"cell": {"a": 7.088, "b": 12.278, "c": 7.086, "beta": 109.43}, "sites": [["Zn", "4a", 0, 0.0824, 0], ["Zn", "4a", 0.0215, 0.2409, 0.5016], ["Zn", "4a", 0.0264, 0.4066, 0.0202], ["Te", "4a", 0.3911, 0.0853, 0.1315], ["Se", "4a", 0.39, 0.2541, 0.6326], ["Se", "4a", 0.3912, 0.4172, 0.1319]], "relaxed_in": "r²SCAN+rVV10", "starting_structure": "a calculated one from the Alexandria database"}, "ground_state": {"method": "r²SCAN+rVV10", "program": "our DFT code", "energy_above_hull_meV_per_atom": 14, "magnetic_order": "none"}, "notes_on_the_results": {"notes": ["Aligned by the mean electrostatic potential, HSE06's valence-band top lies 0.29 eV below r²SCAN+rVV10's, and its conduction-band bottom 0.25 eV above r²SCAN+rVV10's, whose gap is 1.73 eV with the supercell's settings. These values leave out spin–orbit coupling, which narrows the ground state's gap by 0.16 eV. Unless it is said below, a deep level stays put while those edges move, so its depth changes by that edge's shift.", "The level (0/−2) takes more than one electron at once (negative U), and there the charge −1 lies 0.22 eV higher.", "At a charge of −2, it has 4 Zn at 2.36 to 2.85 Å, and 2 Zn atoms have moved 0.6 to 0.8 Å off their sites. At a charge of 0, it has 2 Zn at 2.33 to 2.82 Å and 1 Se at 2.41 Å, and one Se atom has moved 1.1 Å away from it. At a charge of +1, with one unpaired electron and 54% of the atoms' spin on two Se, it has 1 Se at 2.35 Å, 2 Zn at 2.40 to 2.65 Å and 1 Te at 2.94 Å, and one Se atom has moved 1.1 Å away from it. At a charge of +2, it has 1 Zn at 2.40 Å and 2 Te at 2.55 Å, and one Zn atom has moved 1.1 Å away from it.", "These energies put the crystal 14 meV per atom above its competing phases of other formulas, which is within the functional's error, so it is taken as level with them, which narrows the chemical potentials' range or fixes them. From its element at 0 K, whatever else that would form, it costs 0.59 eV less.", "At a charge of +1 the defect can capture an electron from the conduction-band bottom, which frees 1.97 eV. The atoms then move, by 4.5 amu^½ Å in mass-weighted distance, and give 0.21 eV to phonons, so the emission peaks at 1.76 eV. Of that relaxation, 0.07 eV is the correction for the cell's size, mostly for the ions' polarisation beyond it. The motion and its forces are only those within the cell. By the forces that set off that motion, the phonons' mean energy is 21 meV, and so the Huang–Rhys factor is 10. That makes the band 0.16 eV wide at half its height in the cold, and 0.25 eV at 300 K. The two states' parabolas cross 3.7 eV up, which is the classical barrier to capture without light. Any error in HSE06's gap passes into these energies. Stiff modes rule the phonons' mean energy, so the Huang–Rhys factor is a lower bound. In our tests in GaN, this method's emission peaks were 0.15 to 0.9 eV too low.", "That near the valence-band top, and at so high a charge, (+2/+1) may not lie in the gap at all, given the error of the correction for the cell's size. That near the conduction-band bottom, and at so high a charge, (0/−2) may not lie in the gap at all, given the error of the correction for the cell's size. Not every starting structure settled in the search for a distortion that traps a hole at a charge of −2, so a lower state at a charge of −1 may have been missed.", "These further numbers aren't settled. At a charge of −1 the search for a trapped hole found one that is bound by 2.22 eV, but without the hole that structure relaxes in PBEsol to 0.30 eV below the counted one at −2.", "The level (+2/+1) lies inside r²SCAN's own valence band, and would leave the gap if it moved with that edge to HSE06's. The level (0/−2) lies inside r²SCAN's own conduction band, and would leave the gap if it moved with that edge to HSE06's. The charge +1 is stable by only 0.07 eV, which is within this method's error, so it may not be stable at all. Each charge's spin was chosen at a k-point that splits degenerate levels, and in PBEsol unless another came close there, so a higher one may be the true one. Only its likeliest places were calculated, so a lower one may have been missed. Only the nearest neighbours are listed, so longer bonds may be left out."]}, "run_times": {"this_property": ["Our DFT code, r²SCAN single point (12 atoms, 36 k-points): 19 s on 4 vCPUs (Intel Xeon Platinum 8259CL).", "Our DFT code, r²SCAN single point (12 atoms, 135 k-points): 13 s on 16 vCPUs (Intel Xeon).", "Our DFT code, r²SCAN single point with band energies (12 atoms, 36 k-points, bands at 64 k-points): 9 s on 16 vCPUs (AMD EPYC).", "Our DFT code, r²SCAN single point with band energies, 2 runs (12 atoms): 10 s (36 k-points, bands at 5 k-points) and 36 s (4×4×4 k-mesh, bands at 4 k-points) on 4 vCPUs.", "Our DFT code, HSE06 single point (12 atoms, 36 k-points): 76 s on 16 vCPUs (AMD EPYC).", "Our DFT code, r²SCAN DFPT Γ-point phonons, permittivity and Born charges with their ground state (12 atoms, 60 k-points, 6×6×6 k-mesh for the density and further k-points of its own for the field's response): 10 s on one H100 GPU.", "pydefect, finite-size charge corrections, 24 runs: 2 to 5 s each on 4 vCPUs, summing to 71 s.", "Its runs, timed or not, include those on the perfect crystal, and any on an element, but not those behind its hull of competing phases."]}}